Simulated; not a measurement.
{"formula": "Ba3PdAu3", "space_group": "Imm2", "property": "orbital make-up of the electronic states", "method": {"name": "r²SCAN, with Löwdin's projections of the states", "program": "our DFT code", "known_error": "In our tests on 61 crystals, our DFT code and VASP agreed within 0.05 eV on a centre and 1 point on a share nine times in ten, but another choice of orbitals often changes a share by 10 to 60% of itself, and typically moves a centre by 0.1 eV, or by 0.3 for an early metal's d and 0.7 for a metal's p."}, "notes": ["Our DFT code projects the states on free atoms' orbitals, made orthogonal by Löwdin's method, and our own script averages over energy, so counts and shares are approximate.", "A shell's centre is the mean energy of the middle 80% of its filled states, over all its element's atoms, and its marks are the means around their 10% and 90% points. Its count includes its share of the bonds, so a formally empty shell has one too.", "Energies are from the Fermi level, and states are counted down to −12 eV, or −17 for Ba 5p. A shell may have gaps between its marks, so its centre is a mean and needn't be a level. Weight in a distant band can pull a mark far out, and the centre too.", "Densities of states are of both spins, and are converged to about 5%, except beside narrow peaks and in dips. Those at the Fermi level are averaged over about 0.1 eV, so beside a steep edge they take in its tail.", "The empty d shell of Ba is projected on for the shares, and not for the counts.", "The d shell of Ba is wide enough to take in part of the neighbours' states, so its weight at the Fermi level can be too high.", "These states are calculated without spin–orbit coupling, which would split Au 5d and Ba 5p."], "caution": "Some of these results are doubtful; see the notes after them.", "structure": {"cell": {"a": 4.405, "b": 4.744, "c": 20.732}, "sites": [["Ba", "2a", 0, 0, 0], ["Ba", "2a", 0, 0, 0.3633], ["Ba", "2b", 0, 0.5, 0.1759], ["Pd", "2b", 0, 0.5, 0.6113], ["Au", "2a", 0, 0, 0.5373], ["Au", "2a", 0, 0, 0.8266], ["Au", "2b", 0, 0.5, 0.7418]], "relaxed_in": "r²SCAN", "starting_structure": "a calculated one from the Alexandria database"}, "values": {"filled_shells": {"Ba 5p": {"electrons_per_atom": 6.0, "centre_eV": -14.1, "lower_mark_eV": -14.3, "upper_mark_eV": -13.9}, "Pd 4d": {"electrons_per_atom": 9.7, "centre_eV": -2.4, "lower_mark_eV": -4.1, "upper_mark_eV": -1.8}, "Au 5d": {"electrons_per_atom": 9.8, "centre_eV": -4.52, "lower_mark_eV": -5.2, "upper_mark_eV": -3.6}}, "states_at_the_fermi_level_per_eV_per_atom": 0.5, "mean_states_per_eV_per_atom_in_ranges_from_the_fermi_level": {"−1.5 to 0 eV": 0.3, "−0.3 to 0 eV": 0.46, "0 to 0.3 eV": 0.6, "0 to 1.5 eV": 0.76}, "shares_at_the_fermi_level_percent": {"Ba 5d": 50, "Pd 4d": 4, "Au 5d": 4, "the rest": 42}, "states_at_the_fermi_level_per_eV_per_atom_of_its_element": {"Ba 5d": 0.58, "Pd 4d": 0.14, "Au 5d": 0.044}}, "ground_state": {"method": "r²SCAN", "program": "our DFT code", "energy_above_hull_meV_per_atom": 12, "magnetic_order": "none"}, "notes_on_the_results": {"notes": ["Within 1.5 eV of the Fermi level the density of states, per eV and atom and averaged over about 0.1 eV, is highest (1.42) at the upper end of that range. Within 1.5 eV of the Fermi level it is lowest (0.099) at −1.35 eV.", "The rest of the states lies in shells that aren't named, such as most elements' outer s, or in no orbital, as between the atoms. At the Fermi level it is so large that the named shells are a poor description. Most metals' empty p shells aren't projected on, so their neighbours' counts and shares take in part of that weight."]}, "run_times": {"this_property": ["Our DFT code, r²SCAN single point with density of states, 2 runs (7 atoms, 8×8×8 k-mesh, 15×15×15 k-mesh for the density of states): 83 to 90 s each on 16 vCPUs (AMD EPYC).", "Of these, the runs added for the analysis of the shells (methods run: r²SCAN) used 22 vCPU-minutes.", "Of these, the runs added for the analysis of the Fermi level (methods run: r²SCAN) used 24 vCPU-minutes.", "A calculation may also rest on runs that weren't added for it."]}}